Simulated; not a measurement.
{"formula": "La2Pd4ZnAs3", "space_group": "P-4m2", "property": "relaxed structure and formation energy", "method": {"name": "r²SCAN", "program": "dft", "known_error": "On compounds other than oxides and halides in our tests, it missed measured formation enthalpies by 0.06 eV per atom and volumes by 1.6% on average. Its competing phases and elements may have used any of our builds. Put on one zero, their energies agreed within 0.13 meV per atom in nine of ten, but about one magnetic run in fifty ended in another state."}, "notes": ["A learned potential took the relaxation's first steps, and DFT finished it. No distortion of lower symmetry was looked for, except any that an order of spins or orbitals brings, so the crystal may be unstable against one.", "The hull is built from a list of measured and predicted phases of these elements, in the same method. Most of those were relaxed by a learned potential and then loosely by DFT, which in a few left the potential's cell as it was.", "In our tests the cohesive energies of 22 transition metals missed by 0.4 eV per atom on average, and a compound carries its elements' errors in proportion.", "The states at the Fermi level are averaged over about 0.1 eV.", "A label such as Pd1 counts that element's sites, in the structure's order.", "Our list of phases has no other structure of this formula, so none was compared."], "structure": {"cell": {"a": 4.354, "c": 10.235}, "sites": [["La", "2g", 0, 0.5, 0.2426], ["Pd", "1a", 0, 0, 0], ["Pd", "1b", 0.5, 0.5, 0], ["Pd", "2g", 0, 0.5, 0.6227], ["Zn", "1c", 0.5, 0.5, 0.5], ["As", "1d", 0, 0, 0.5], ["As", "2g", 0, 0.5, 0.8639]], "relaxed_in": "r²SCAN", "before_relaxation": {"source": "a calculated one from the Alexandria database", "space_group": "P-4m2", "cell": {"a": 4.365, "c": 10.36}, "sites": [["La", "2g", 0, 0.5, 0.2425], ["Pd", "1a", 0, 0, 0], ["Pd", "1b", 0.5, 0.5, 0], ["Pd", "2g", 0, 0.5, 0.6259], ["Zn", "1c", 0.5, 0.5, 0.5], ["As", "1d", 0, 0, 0.5], ["As", "2g", 0, 0.5, 0.8643]]}}, "values": {"formation_energy_eV_per_atom": -0.98, "energy_above_hull_meV_per_atom": 65, "cohesive_energy_eV_per_atom": 4.41, "band_gap_eV": 0.0, "states_at_fermi_level_per_eV_per_atom": 0.46, "unenhanced_sommerfeld_coefficient_mJ_per_K2_per_mol_of_atoms": 1.08, "density_g_per_cm3": 8.51, "volume_Å3_per_atom": 19.4, "magnetic_order": "none", "dimensions_of_bonding": 3, "is_polar": false, "nearest_neighbours_Å": {"Pd–As": 2.47, "Pd–Zn": 2.51, "La–As": 3.27}, "neighbours": {"La": "6 As (4 at 3.27 and 2 at 3.42 Å), 8 Pd (4 at 3.30 and 4 at 3.37 Å) and 2 Zn at 3.42 Å [LaAs₆ trigonal prism; 1 more As at 3.88 Å]", "Pd1 and Pd2": "4 As at 2.58 Å, 4 Pd at 3.08 Å and 4 La at 3.30 Å [PdAs₄ tetrahedron, angles 107 to 115°]", "Pd3": "3 As (1 at 2.47 and 2 at 2.51 Å), 2 Zn at 2.51 Å and 4 La at 3.37 Å", "Zn": "4 Pd at 2.51 Å, 4 As at 3.08 Å and 4 La at 3.42 Å", "As1": "4 Pd at 2.51 Å, 4 Zn at 3.08 Å and 4 La at 3.42 Å", "As2": "5 Pd (1 at 2.47 and 4 at 2.58 Å) and 4 La at 3.27 Å"}, "lowest_mixture_of_other_formulas": [{"formula": "LaPd2As2", "space_group": "P4/nmm", "share_of_atoms": 0.5, "formation_energy_eV_per_atom": -1.013, "structure_is_by_analogy": true}, {"formula": "LaPdAs", "space_group": "P6_3/mmc", "share_of_atoms": 0.3, "formation_energy_eV_per_atom": -1.398, "structure_is_from": "the Materials Project"}, {"formula": "PdZn", "space_group": "P4/mmm", "share_of_atoms": 0.2, "formation_energy_eV_per_atom": -0.596, "structure_is_from": "the Materials Project"}], "energy_above_that_mixture_meV_per_atom": 65}, "notes_on_the_results": {"notes": ["Through its 6 As, La shares faces with 2 La, edges with 2 La, 9 Pd and 2 Zn, and corners with 8 La (La–As–La 126 to 141°), 10 Pd and 4 Zn. Through their 4 As, Pd1 and Pd2 each share edges with 4 La and 4 Pd, and corners with 8 La and 8 Pd (Pd–As–Pd 115 to 123°). Through its 3 As, Pd3 shares edges with 5 La and 2 Zn, and corners with 2 La, 10 Pd (Pd–As–Pd 104 to 123°) and 4 Zn. Through its 4 As, Zn shares edges with 4 La, 4 Pd and 4 Zn, and corners with 8 La, 8 Pd and 4 Zn (Zn–As–Zn 180°).", "The formation energy is relative to double hcp La, fcc Pd (ferromagnetic in r²SCAN, unlike the real metal; the moments lower that metal by about 10 meV per Pd atom), hcp Zn and black As (not its usual form).", "No lower state came from starting with parallel spins."]}, "run_times": {"relaxation_and_ground_state": ["The learned potential PET-MAD, first guess at the structure, which DFT may not use (10 atoms): 11 s on 4 vCPUs (AMD EPYC).", "r²SCAN single point, 5 runs (10 atoms): from 13 s (192 k-points, light settings) to 25 s (432 k-points) on 4 vCPUs (AMD EPYC), summing to 1.8 min.", "r²SCAN relaxation (10 atoms, 196 k-points, 5 steps): 31 s on 4 vCPUs (AMD EPYC).", "r²SCAN single point with band energies (10 atoms, 256 k-points, bands at 115 k-points): 17 s on 16 vCPUs (AMD EPYC).", "Together these used 14 vCPU-minutes."]}}